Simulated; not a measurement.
{"title": "Cu dissolved in OsAl", "series": ["Cu in intermetallic compounds, on a host atom's site", "Guests in OsAl, on the Al site", "Guests in OsAl, on the Os site"], "method": "Plane-wave PAW DFT in our DFT code, in a neutral periodic cell of the ideal crystal, of fixed size, at 0 K, with no zero-point energy or spin–orbit coupling. The learned potential PET-MAD-S 1.6 proposed starting structures, and gives none of the values. r²SCAN relaxed them with quicker settings: a 2×2×2 k-mesh, a smearing of 0.2 eV, coarser grids, larger cores for a host's late metals, and plane waves that fade out around 390 eV. r²SCAN's energies are single points at those structures, on a 5×5×5 mesh (interpolated from a coarser one) with that cutoff at 570 eV and a search for lower electronic and magnetic states, and are extrapolated from a smearing of 0.1 eV to none. PBEsol, RPBE and optB86b-vdW gave single points on the coarse mesh, with spin only where r²SCAN has moments and with those structures stretched to each one's own lattice, and take r²SCAN's correction for the mesh. As a second code, VASP repeated r²SCAN's single points on the coarse mesh, at 600 eV and with its own PAW datasets, and takes the same correction. It's left out where its run seems to have lost the guest's moment, or didn't converge.", "definitions": "A solution energy is that of putting one guest atom in the crystal, and is positive where that costs energy. The guest comes from face-centred cubic Cu. A removed host atom goes to a reservoir at either of two limits. Each is where the host meets that pure element (hexagonal close-packed Os; face-centred cubic Al) or, if that comes first, where the other element's vacancies cost nothing. Each method has its own limits, which are named as in r²SCAN. These are outer bounds, which ignore antisites, the host's other compounds and any that the guest would form. A relaxation volume is by how much the defect would swell a free crystal, from the cell's pressure. The strain energy is roughly what that swelling would take off the solution energy, and hasn't been taken off. A route's highest saddle includes the making of any vacancy, and so is its activation energy in equilibrium, along its easiest direction. Routes and sites that aren't listed aren't compared, and may be lower.", "known_errors": "These solution energies haven't been checked against measurements. In compounds, activation energies were on average 51% off the measured ones, and 9 of 10 were too high. That misses our mark for the values. In tests, a final mesh 1.6 times as dense moved 9 solution energies by 0.03 eV on average (0.9% of their size, and 0.06 eV at most). Cells of twice the size moved 15 solution energies by 0.05 eV on average (1.4% of their size, and 0.19 eV at most). VASP in our DFT code's place moved 9 solution energies by 0.01 eV on average (0.3% of their size, and 0.03 eV at most).", "doubts": ["Some of these results are doubtful; see the notes after them."], "host": {"name": "OsAl", "structure": "CsCl type", "space_group": "Pm-3m (221)", "r²SCAN lattice constants, Å": [2.998, 2.998, 2.998], "r²SCAN bulk modulus, GPa": 253, "supercell": "108 sites, at least 12.72 Å from their images", "formation energy, eV per atom": {"r²SCAN": -0.44, "PBEsol": -0.35, "RPBE": -0.36, "optB86b-vdW": -0.37, "r²SCAN in VASP": -0.45}, "r²SCAN mean Bader charges, e": {"Os": -2.29, "Al": 2.29}, "r²SCAN chemical potentials, in eV from the pure elements'": {"Os-rich": {"Os": 0.0, "Al": -0.89}, "Al-rich": {"Os": -0.89, "Al": 0.0}}}, "sites": {"on the Os site": {"solution energy, eV": {"against pure Os": {"r²SCAN": 0.08, "PBEsol": 0.06, "RPBE": 0.08, "optB86b-vdW": 0.1, "r²SCAN in VASP": 0.1}, "Os-rich": {"r²SCAN": 0.08, "PBEsol": 0.06, "RPBE": 0.08, "optB86b-vdW": 0.1, "r²SCAN in VASP": 0.1}, "Al-rich": {"r²SCAN": -0.8, "PBEsol": -0.64, "RPBE": -0.65, "optB86b-vdW": -0.63, "r²SCAN in VASP": -0.81}}, "agreement": "r²SCAN, PBEsol, RPBE and optB86b-vdW put its value against pure Os from 0.06 to 0.10 eV, a spread of 50% of r²SCAN's value.", "in r²SCAN": {"guest's nearest atoms' distances, Å": {"Al": [2.63, 2.63, 2.63, 2.63, 2.63, 2.63, 2.63, 2.63], "Os": [2.98, 2.98, 2.98, 2.98, 2.98, 2.98]}, "guest's Bader charge, e": -0.64, "guest's Bader volume, Å³": 14.7, "guest's moment, μB": 0.0, "relaxation volume, Å³": -0.5, "those distances in the perfect crystal, Å": {"Al": [2.6, 2.6, 2.6, 2.6, 2.6, 2.6, 2.6, 2.6], "Os": [3.0, 3.0, 3.0, 3.0, 3.0, 3.0]}, "guest's distance from the site, Å": 0.0, "largest move of a host atom, Å": 0.04, "strain energy of the fixed cell, eV": 0.0, "atoms around the guest (x y z from it, Å)": "Al 1.52 1.52 1.52; Al 1.52 1.52 -1.52; Al 1.52 -1.52 1.52; Al -1.52 1.52 1.52; Al 1.52 -1.52 -1.52; Al -1.52 -1.52 1.52; Al -1.52 1.52 -1.52; Al -1.52 -1.52 -1.52; Os 2.98 0.00 0.00; Os 0.00 0.00 2.98; Os 0.00 2.98 0.00; Os 0.00 0.00 -2.98; Os 0.00 -2.98 0.00; Os -2.98 0.00 0.00"}}, "on the Al site": {"solution energy, eV": {"against pure Al": {"r²SCAN": 2.17, "PBEsol": 2.0, "RPBE": 2.02, "optB86b-vdW": 2.02, "r²SCAN in VASP": 2.2}, "Os-rich": {"r²SCAN": 1.29, "PBEsol": 1.29, "RPBE": 1.29, "optB86b-vdW": 1.28, "r²SCAN in VASP": 1.3}, "Al-rich": {"r²SCAN": 2.17, "PBEsol": 2.0, "RPBE": 2.02, "optB86b-vdW": 2.02, "r²SCAN in VASP": 2.2}}, "agreement": "r²SCAN, PBEsol, RPBE and optB86b-vdW put its value against pure Al from 2.00 to 2.17 eV, a spread of 8% of r²SCAN's value.", "in r²SCAN": {"guest's nearest atoms' distances, Å": {"Os": [2.56, 2.56, 2.57, 2.57, 2.57, 2.57, 2.57, 2.57], "Al": [3.0, 3.0, 3.01, 3.02, 3.02, 3.02]}, "guest's Bader charge, e": 0.18, "guest's Bader volume, Å³": 9.8, "guest's moment, μB": 0.0, "relaxation volume, Å³": -1.6, "those distances in the perfect crystal, Å": {"Os": [2.6, 2.6, 2.6, 2.6, 2.6, 2.6, 2.6, 2.6], "Al": [3.0, 3.0, 3.0, 3.0, 3.0, 3.0]}, "guest's distance from the site, Å": 0.0, "largest move of a host atom, Å": 0.03, "strain energy of the fixed cell, eV": 0.0, "atoms around the guest (x y z from it, Å)": "Os -1.48 1.48 1.48; Os 1.48 -1.48 -1.48; Os 1.48 1.48 -1.48; Os 1.48 -1.48 1.48; Os -1.49 -1.48 1.48; Os -1.48 1.48 -1.48; Os -1.48 -1.48 -1.48; Os 1.48 1.48 1.48; Al 0.00 0.00 3.00; Al 0.00 0.00 -3.00; Al 3.01 0.00 0.00; Al 0.00 -3.01 0.00; Al 0.00 3.02 0.00; Al -3.02 0.00 0.00"}}}, "compared": {"Os-rich": {"lowest of these sites": {"r²SCAN": "Os site", "PBEsol": "Os site", "RPBE": "Os site", "optB86b-vdW": "Os site", "r²SCAN in VASP": "Os site"}, "each route's highest saddle over the guest on its lowest site, eV": {"by Os vacancies": {"r²SCAN": 4.28, "PBEsol": 4.29, "RPBE": 3.9, "optB86b-vdW": 4.08, "r²SCAN in VASP": 4.3}, "by Al vacancies": {"r²SCAN": 6.65, "PBEsol": 6.63, "RPBE": 6.1, "optB86b-vdW": 6.33, "r²SCAN in VASP": 6.64}}, "lowest of these routes": {"r²SCAN": "by Os vacancies", "PBEsol": "by Os vacancies", "RPBE": "by Os vacancies", "optB86b-vdW": "by Os vacancies", "r²SCAN in VASP": "by Os vacancies"}}, "Al-rich": {"lowest of these sites": {"r²SCAN": "Os site", "PBEsol": "Os site", "RPBE": "Os site", "optB86b-vdW": "Os site", "r²SCAN in VASP": "Os site"}, "each route's highest saddle over the guest on its lowest site, eV": {"by Os vacancies": {"r²SCAN": 3.39, "PBEsol": 3.59, "RPBE": 3.17, "optB86b-vdW": 3.34, "r²SCAN in VASP": 3.39}, "by Al vacancies": {"r²SCAN": 9.3, "PBEsol": 8.75, "RPBE": 8.28, "optB86b-vdW": 8.54, "r²SCAN in VASP": 9.35}}, "lowest of these routes": {"r²SCAN": "by Os vacancies", "PBEsol": "by Os vacancies", "RPBE": "by Os vacancies", "optB86b-vdW": "by Os vacancies", "r²SCAN in VASP": "by Os vacancies"}}}, "notes_on_the_results": {"doubts": ["The route by Os vacancies has doubts, which its own record lists.", "The route by Al vacancies has doubts, which its own record lists."]}, "run_times": ["r²SCAN relaxation of the perfect supercell, in our DFT code (108 atoms): 31 s on 16 vCPUs (AMD EPYC).", "r²SCAN single points at the full cutoff, on the fine mesh with a search for lower electronic states, and on the coarse mesh, in our DFT code, 3 runs (108 atoms): 37 to 52 s each on one H100.", "single points in PBEsol, RPBE, optB86b-vdW, in our DFT code, 3 runs (108 atoms): 12 to 16 s each on one H100.", "relaxations of a reference crystal or molecule in each functional, in our DFT code, 8 runs (1 to 2 atoms): 6 to 20 s each on 8 vCPUs (AMD EPYC).", "a search for single sites' forms with the learned potential PET-MAD-S 1.6, which only proposes structures, 2 runs (108 atoms): 96 to 101 s each on 4 vCPUs (AMD EPYC).", "r²SCAN relaxations of one site, in our DFT code, 2 runs (108 atoms): 35 to 38 s each on 8 vCPUs (AMD EPYC)."]}